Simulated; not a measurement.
{"formula": "BaAg2Nb2O7", "space_group": "Imm2", "property": "effective masses", "method": {"name": "r²SCAN without spin–orbit coupling or phonons, as the bare bands' conductivity masses, averaged over each edge's carriers at 300 K", "program": "The DFT code and BoltzTraP2 26.3.1", "known_error": "In our tests against HSE06 with spin–orbit coupling, r²SCAN's mean masses were 8% off for the electrons of 12 semiconductors and 13% off for the holes of nine, which were mostly too light."}, "notes": ["A carrier's mass is the harmonic mean over directions.", "The distance to the next band is the least at one k-point, among the states within 0.1 eV of the edge.", "The remaining notes are on the crystal's structure and ground state.", "r²SCAN puts Cu's and Ag's filled d levels too high, so such a compound's gap is typically 0.8 to 1.5 eV too narrow, and can close."], "structure": {"cell": {"a": 3.979, "b": 21.603, "c": 4.034}, "sites": [["Ag", "4d", 0, 0.2298, 0], ["Ba", "2a", 0, 0, 0.3358], ["Nb", "4d", 0, 0.401, 0.3511], ["O", "2b", 0, 0.5, 0.321], ["O", "4d", 0, 0.0915, 0.8177], ["O", "4d", 0, 0.3138, 0.3217], ["O", "4d", 0, 0.4089, 0.8171]], "relaxed_in": "r²SCAN", "starting_structure": "a calculated one from the Alexandria database"}, "values": {"electron_mass_mₑ": 0.77, "electron_masses_by_direction_mₑ": {"along b": 0.5, "along a": 0.86, "along c": 1.4}, "electron_density_of_states_mass_mₑ": 0.8, "effective_density_of_conduction_states_at_300_K_per_cm3": 1.8e+19, "conduction_bottom_at": "Γ", "distance_to_the_next_conduction_band_eV": 0.35, "hole_mass_mₑ": 2.6, "hole_masses_by_direction_mₑ": {"along b": 1.6, "along a": 2.4, "along c": 8.3}, "hole_density_of_states_mass_mₑ": 2.9, "effective_density_of_valence_states_at_300_K_per_cm3": 1.2e+20, "valence_top_at": "Γ", "distance_to_the_next_valence_band_eV": 0.2}, "ground_state": {"method": "r²SCAN", "program": "dft", "energy_above_hull_meV_per_atom": 65, "magnetic_order": "none"}, "run_times": {"this_property": ["r²SCAN single point with band energies (12 atoms, 64 k-points, bands at 67 k-points): 22 s on 4 vCPUs (AMD EPYC).", "r²SCAN single point with band energies, 4 runs (12 atoms, 64 k-points): from 20 s (bands at 271 k-points) to 28 s (bands at 320 k-points) on 16 vCPUs (AMD EPYC), summing to 96 s.", "BoltzTraP2, band interpolation and Boltzmann transport (12 atoms, 7 bands, 508 irreducible k-points): 6 s on 4 vCPUs (Intel Xeon).", "Together these used 27 vCPU-minutes."]}}